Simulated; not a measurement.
{"film": "amorphous Na₂Si₂O₅", "guest": "Ti", "charge": "+3", "method": "Plane-wave PAW DFT in our DFT code, at Γ, in fixed periodic cells with one added atom of the guest. Many starts were proposed by a learned potential, and r²SCAN found every structure here, with a cutoff of 330 eV, coarse grids and a held total spin. Energies are single points at those structures, with a free spin and the program's search for lower electronic states, in r²SCAN, r²SCAN+rVV10 and PBEsol at 570 eV, and in HSE06 and DD-PBE0 at 510 eV. (The cutoffs are smooth, and the program's warnings quote their upper ends, 10% higher.) Another method may prefer another site, spin or path than r²SCAN's. DD-PBE0 is PBE0 with 1/ε∞ of exact exchange, here 0.44. A full shell with a wide gap was tested for a magnetic state only in r²SCAN. There is no spin–orbit coupling, and no thermal or zero-point term. A cell's highest filled and lowest empty Kohn–Sham levels are given where they lie at the guest, shifted for its images, which can put them outside the gap.", "cells": "The film is modelled by 6 periodic cells, with no surface, which were chosen from 8 for a low energy, a wide gap and few dangling bonds. First the learned potential PET-MAD-S 1.6 quenched them from the melt at a median rate of about 70 K/ps, with springs to keep hot anions from pairing. r²SCAN, in an earlier build of our DFT code, then aged each by keeping whichever of over 100 local disturbances lowered it, and r²SCAN+rVV10 relaxed it to zero stress. This record uses 2 of them.", "check_against_measurements": "This film and charge haven't been checked. In the method's main check, which it missed, singly charged ions' barriers in SiO₂ and As₂Se₃ were about a quarter too low. Six looser comparisons were from 56% too low to 31% too high, and four disputed or doubtful measurements were missed by factors of 2 to 9.", "known_errors": "Cells' barriers scatter by a median 21% of their mean. A missed chain leaves a barrier too high, and a missed site too low. Searched twice as hard from another seed, 11 barriers under 2.8 eV moved by a mean of 7% (37% at worst). Higher ones are usually too high: 11 moved by a mean of 12% (39% at worst), mostly downwards. The RPA, at r²SCAN's structures, differed from 113 full shells' barriers by a mean of 4%, and VASP's r²SCAN from 14 barriers by 1%. In cells four times as large, 9 barriers at charge +1 moved by a mean of 1.4%, and 3 other saddles weren't found again. Real films have rarer and deeper traps, and other defects, than a few small cells do.", "film_alone": {"atoms_in_a_cell": {"Na": 24, "O": 60, "Si": 24}, "density_g_per_cm3": 2.49, "r²SCAN_permittivity_at_Γ_as_a_median_of_three_cells": {"static": 5.92, "optical": 2.27}, "gap_at_Γ_eV": {"r²SCAN": 4.28, "r²SCAN+rVV10": 4.16, "PBEsol": 3.69, "HSE06": 5.36, "DD-PBE0": 8.0}}, "definitions": "A cell's barrier is the highest top on the lowest chain of hops found that takes the guest from its lowest site to a site at least 10 Å away, and counts from the lowest site. The search, in r²SCAN, pulled the guest from the low sites in many directions, ran elastic bands between some of them, converged the saddles that mattered, and relaxed to both sides of each. The other methods were run only at the first site and r²SCAN's one or two highest tops, so they can miss their own highest. It's that atom's own barrier, with no field and no other defect. The charge is the whole cell's, and the barrier has no correction for its images. The film's strain energy is that of its atoms as they stand, with the guest taken away, over the untouched film. Its lasting change compares the last site with the first, each emptied and relaxed. Two of the film's atoms count as bonded up to 0.33 Å over their covalent radii's sum, unless both are Si, Ge, B or P and they share two or more N, O or C neighbours. A bond is listed as broken or made only if their distance also changes by over 0.5 Å, and a metal's contacts with metals, Si or Ge aren't listed.", "this_charge's_mean_energy_over_the_stablest_at_mid-gap_eV": {"r²SCAN": 0.0, "HSE06": 0.0}, "mean_barrier_eV": {"r²SCAN": 3.49, "r²SCAN+rVV10": 3.46, "PBEsol": 3.37, "HSE06": 3.6, "DD-PBE0": 3.84}, "methods_spread_percent_of_r²SCAN's": 13, "methods_agree_on_the_cells'_order": true, "rates": {"about": "log₁₀ of the rate a second of such a move, from each method's mean barrier, with an assumed prefactor of 10¹³ a second, no field, and the film and the charge unchanged. An error of 0.2 eV is 1.5 powers of ten at 400 °C.", "100 °C": {"r²SCAN": -34.1, "r²SCAN+rVV10": -33.7, "PBEsol": -32.5, "HSE06": -35.6, "DD-PBE0": -38.9, "r²SCAN's_slowest_and_fastest_cells": [-39.6, -28.7]}, "400 °C": {"r²SCAN": -13.1, "r²SCAN+rVV10": -12.9, "PBEsol": -12.2, "HSE06": -14.0, "DD-PBE0": -15.7, "r²SCAN's_slowest_and_fastest_cells": [-16.2, -10.1]}}, "by_cell": {"cell 1": {"search": "294 pulls (13 of them drawing together atoms of the film that had lost a bond) and 9 bands met 170 sites and 30 converged saddles, in 15,442 force calls, of which the last 7,621 gained little or nothing.", "barrier_eV": {"r²SCAN": 3.09, "r²SCAN+rVV10": 3.07, "PBEsol": 3.05, "HSE06": 3.18, "DD-PBE0": 3.31}, "r²SCAN": {"lowest_site": {"film's_bonds_changed": {"broken": {"Na–O": 12, "Si–O": 1}, "made": {"Na–O": 8, "Si–O": 1}}, "neighbours_Å": "O 1.95, O 2.00, O 2.01, O 2.08, O 2.13", "guest's_Bader_charge_e": 2.01, "cell's_moment_μB": 1.0, "guest's_Hirshfeld_moment_μB": 0.87, "highest_filled_level": {"over_the_film's_valence_edge_eV": 0.49, "share_on_the_guest": 0.79}, "lowest_empty_level": {"over_the_film's_valence_edge_eV": 2.14, "share_on_the_guest": 0.79}, "film's_strain_energy_eV": 7.1, "atoms_within_3.6_Å_of_the_guest_xyz": "O -0.19 1.85 -0.60; O 0.14 -1.99 0.18; O 1.97 0.32 -0.25; O -1.33 0.28 1.57; O -1.95 -0.18 -0.84; Si -2.61 0.27 0.55; Si 2.59 1.74 -0.75; Si 0.20 2.46 -2.07; Na 0.82 0.27 3.17; Na 1.69 -2.51 -1.42; Na -1.92 -2.50 -1.15; Si 0.25 -3.16 1.28; Na 0.55 3.08 1.59"}, "highest_top": {"distance_from_the_lowest_site_Å": 8.6, "film's_bonds_changed_since_then": {"broken": {"Na–O": 11}, "made": {"Na–O": 14}}, "neighbours_Å": "O 1.86, O 2.11, O 2.18, O 2.21, O 2.47, Na 3.00", "guest's_Bader_charge_e": 2.02, "cell's_moment_μB": 1.0, "guest's_Hirshfeld_moment_μB": 0.94, "highest_filled_level": {"over_the_film's_valence_edge_eV": 0.22, "share_on_the_guest": 0.86}, "lowest_empty_level": {"over_the_film's_valence_edge_eV": 1.84, "share_on_the_guest": 0.8}, "film's_strain_energy_eV": 9.23, "atoms_within_3.6_Å_of_the_guest_xyz": "O -0.81 0.06 -1.68; O 0.62 0.07 2.02; O 1.30 -1.49 -0.91; O 1.87 0.92 -0.76; O -1.92 -1.49 0.46; Si 2.00 -0.33 -1.77; O -1.85 2.09 0.83; Na -0.14 -2.35 1.86; Na -0.48 -2.48 -1.83; Na 2.10 2.07 1.27; Si -0.43 0.35 -3.24; O 1.26 0.03 -3.22; Na -3.30 0.55 1.14"}, "hops": [{"top_eV": 2.79, "neighbours_at_the_top_Å": "O 1.86, O 1.88, O 1.91, O 2.82", "next_site_eV": 0.82, "neighbours_there_Å": "O 1.92, O 1.93, O 1.99, O 2.01, O 2.29", "guest_moves_Å": 4.1, "film's_largest_move_Å": 3.9, "lesser_sites_passed": 3}, {"top_eV": 2.05, "top_is": "the highest point of a pull or a band, as no saddle converged", "neighbours_at_the_top_Å": "O 1.88, O 1.94, O 2.09, O 2.09, O 2.34", "next_site_eV": 0.83, "neighbours_there_Å": "O 1.92, O 1.92, O 1.99, O 2.02, O 2.26", "guest_moves_Å": 0.0, "film's_largest_move_Å": 0.5}, {"top_eV": 1.82, "neighbours_at_the_top_Å": "O 1.87, O 1.97, O 2.02, O 2.32, O 2.39, O 2.44", "next_site_eV": 1.18, "neighbours_there_Å": "O 1.93, O 1.94, O 1.96, O 2.08, O 2.18", "guest_moves_Å": 1.7, "film's_largest_move_Å": 2.4, "lesser_sites_passed": 1}, {"top_eV": 1.74, "neighbours_at_the_top_Å": "O 1.92, O 1.96, O 1.97, O 2.12, O 2.17", "next_site_eV": 0.99, "neighbours_there_Å": "O 1.92, O 1.97, O 2.05, O 2.06, O 2.08", "guest_moves_Å": 0.9, "film's_largest_move_Å": 2.9, "lesser_sites_passed": 2}, {"top_eV": 2.19, "neighbours_at_the_top_Å": "O 1.89, O 1.91, O 2.05, O 2.06", "next_site_eV": 1.74, "neighbours_there_Å": "O 1.93, O 1.99, O 2.04, O 2.10, O 2.24", "guest_moves_Å": 0.5, "film's_largest_move_Å": 1.6, "lesser_sites_passed": 1}, {"top_eV": 3.09, "neighbours_at_the_top_Å": "O 1.86, O 2.11, O 2.18, O 2.21, O 2.47, Na 3.00", "next_site_eV": 1.38, "neighbours_there_Å": "O 1.97, O 2.00, O 2.01, O 2.13, O 2.16, Na 2.96", "guest_moves_Å": 4.9, "film's_largest_move_Å": 3.2, "lesser_sites_passed": 5}], "film's_bonds_changed_at_the_end": {"broken": {"Na–O": 16}, "made": {"Na–O": 16}}, "lasting_change_in_the_film_eV": -0.46}}, "cell 2": {"search": "848 pulls (31 of them drawing together atoms of the film that had lost a bond) and 24 bands met 533 sites and 64 converged saddles, in 55,189 force calls, of which the last 7,863 gained little or nothing. It had gone on from a lower site that was found after it first ended.", "barrier_eV": {"r²SCAN": 3.9, "r²SCAN+rVV10": 3.84, "PBEsol": 3.69, "HSE06": 4.03, "DD-PBE0": 4.37}, "r²SCAN": {"lowest_site": {"film's_bonds_changed": {"broken": {"Na–O": 33, "Si–O": 1}, "made": {"Na–O": 36, "Si–O": 1}}, "neighbours_Å": "O 1.96, O 1.96, O 2.00, O 2.02, O 2.18", "guest's_Bader_charge_e": 2.03, "cell's_moment_μB": 1.0, "guest's_Hirshfeld_moment_μB": 0.87, "highest_filled_level": {"over_the_film's_valence_edge_eV": 1.05, "share_on_the_guest": 0.81}, "lowest_empty_level": {"over_the_film's_valence_edge_eV": 2.34, "share_on_the_guest": 0.72}, "film's_strain_energy_eV": 6.82, "atoms_within_3.6_Å_of_the_guest_xyz": "O -1.93 0.32 -0.08; O 1.29 -0.82 1.23; O 0.50 1.78 0.74; O 0.56 0.12 -1.93; O -0.37 -1.95 -0.89; Si 0.13 -1.41 -2.31; Na -2.27 -2.15 0.38; Si 1.64 2.71 0.09; Na 1.99 -2.67 -0.44; Si 1.37 -1.53 2.67; Na -0.71 2.00 -2.69; Si -3.26 0.65 -0.92; Na -2.42 0.59 2.46; O 1.33 2.90 -1.53; Na 3.49 0.19 0.86"}, "highest_top": {"distance_from_the_lowest_site_Å": 7.5, "film's_bonds_changed_since_then": {"broken": {"Na–O": 29}, "made": {"Na–O": 24}}, "neighbours_Å": "O 1.83, O 1.87, O 2.18, O 2.25, O 2.80", "guest's_Bader_charge_e": 2.01, "cell's_moment_μB": 1.0, "guest's_Hirshfeld_moment_μB": 0.92, "highest_filled_level": {"over_the_film's_valence_edge_eV": -0.48, "share_on_the_guest": 0.8}, "lowest_empty_level": {"over_the_film's_valence_edge_eV": 0.84, "share_on_the_guest": 0.79}, "film's_strain_energy_eV": 6.78, "atoms_within_3.6_Å_of_the_guest_xyz": "O 0.97 1.54 -0.22; O -1.42 0.81 0.90; O -0.29 -1.85 1.12; O 1.10 -0.15 -1.95; Si 1.50 1.51 -1.78; O 1.91 -0.79 1.88; Si -1.75 0.54 2.45; Si 1.03 -2.14 2.21; Si -1.86 -2.24 1.57; O -0.41 0.49 3.36; Na 0.17 3.35 0.77; O -2.66 -2.37 0.16; O -2.41 -0.97 2.46"}, "hops": [{"top_eV": 2.68, "neighbours_at_the_top_Å": "O 1.85, O 1.92, O 1.97, O 2.57, Na 3.43", "next_site_eV": 2.19, "neighbours_there_Å": "O 1.86, O 1.90, O 2.04, O 2.19, O 2.81, Na 3.28", "guest_moves_Å": 3.1, "film's_largest_move_Å": 3.5, "lesser_sites_passed": 3}, {"top_eV": 2.61, "neighbours_at_the_top_Å": "O 1.88, O 1.91, O 2.05, O 2.32, O 2.81, O 2.84, Na 3.16", "next_site_eV": 2.09, "neighbours_there_Å": "O 1.91, O 1.97, O 2.00, O 2.11, O 2.50", "guest_moves_Å": 0.4, "film's_largest_move_Å": 1.7}, {"top_eV": 2.57, "top_is": "the highest point of a pull or a band, as no saddle converged", "neighbours_at_the_top_Å": "O 1.94, O 2.00, O 2.06, O 2.17, O 2.53, Na 2.87", "next_site_eV": 1.86, "neighbours_there_Å": "O 1.91, O 1.95, O 2.00, O 2.07, O 2.47", "guest_moves_Å": 1.6, "film's_largest_move_Å": 4.2, "lesser_sites_passed": 5}, {"top_eV": 2.65, "neighbours_at_the_top_Å": "O 1.90, O 1.99, O 2.04, O 2.10, O 2.29, O 2.50", "next_site_eV": 2.09, "neighbours_there_Å": "O 1.89, O 1.96, O 2.07, O 2.10, O 2.37, O 2.45", "guest_moves_Å": 1.5, "film's_largest_move_Å": 3.5, "lesser_sites_passed": 3}, {"top_eV": 3.9, "neighbours_at_the_top_Å": "O 1.83, O 1.87, O 2.18, O 2.25, O 2.80", "next_site_eV": 1.21, "neighbours_there_Å": "O 1.86, O 1.87, O 1.92, O 1.97", "guest_moves_Å": 3.7, "film's_largest_move_Å": 3.7, "lesser_sites_passed": 1}, {"top_eV": 2.52, "neighbours_at_the_top_Å": "O 1.82, O 1.82, O 1.89", "next_site_eV": 1.57, "neighbours_there_Å": "O 1.85, O 1.93, O 1.94, O 1.98", "guest_moves_Å": 1.8, "film's_largest_move_Å": 1.6, "lesser_sites_passed": 1}], "film's_bonds_changed_at_the_end": {"broken": {"Na–O": 29}, "made": {"Na–O": 23}}, "lasting_change_in_the_film_eV": 1.14}}}, "doubts": ["Some of these results are doubtful; see the notes after them."], "notes_on_the_results": {"doubts": ["In cell 2 the guest leaves the film damaged, so a lower way probably exists, which may be a collective one."]}, "run_times": ["further relaxations at one charge, in r²SCAN at the searches' cutoff, in our DFT code, 2 runs (109 atoms): 145 to 154 s each on one H100.", "a stretch of the search for hops, in r²SCAN at the searches' cutoff, in our DFT code, 8 runs (109 atoms): 689 to 4,270 s each on one H100.", "searches for saddles and their ends with a learned potential, and not DFT, 6 runs (109 atoms): 291 to 764 s each on one shared H100.", "single points in r²SCAN, with the search for lower states, in our DFT code, 9 runs (108 to 109 atoms): 105 to 728 s each on 8 vCPUs (AMD EPYC 9755).", "single points in r²SCAN, then r²SCAN+rVV10, then PBEsol, with the search for lower states, in our DFT code, 4 runs (109 atoms): 199 to 373 s each on 8 vCPUs (AMD EPYC 9755).", "single points in HSE06, then DD-PBE0, with the search for lower states, in our DFT code, 4 runs (109 atoms): 30 to 84 s each on one H100.", "relaxations of the film with the guest taken out, in r²SCAN at the searches' cutoff, in our DFT code, 3 runs (108 atoms): 348 to 653 s each on 4 vCPUs (AMD EPYC 9755)."]}